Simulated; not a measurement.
{"formula": "Rb3TlOs2O8", "space_group": "P-3m1", "property": "band gap", "method": {"name": "HSE06, without phonons or spin–orbit coupling", "program": "dft", "known_error": "In our one test on a magnet of a 4d or 5d metal HSE06's gap was about 2 eV wider than the measured one, and in 44 magnetic insulators of 3d metals it missed by 0.7 eV on average."}, "notes": ["Whether the gap is direct is judged in the zone of the magnetic cell, which is twice as large as the crystal's primitive cell and folds its bands.", "Spin–orbit coupling, which is left out, may narrow this gap.", "In our tests on 202 insulators with thallium, it took 0.15 eV off the gap in the median, and up to 1.0.", "An atomic sphere holds only a third to three quarters of a 4d or 5d ion's spin.", "The remaining notes are on the crystal's structure and ground state.", "The magnetic orders were compared without spin–orbit coupling, which is strong on Os, and can change which is lowest.", "r²SCAN can choose the wrong magnetic order, or give one to a crystal that really has none."], "values": {"band_gap_eV": 2.36, "gap_type": "direct", "least_direct_gap_eV": 2.36, "band_gap_with_spin_orbit_eV": null, "sizes_of_the_largest_moments_within_atomic_spheres_μB": {"Os": 0.69, "O": 0.17}}, "structure": {"cell": {"a": 6.288, "c": 8.256}, "sites": [["Rb", "1a", 0, 0, 0], ["Rb", "2d", "1/3", "2/3", 0.3472], ["Tl", "1b", 0, 0, 0.5], ["Os", "2d", "1/3", "2/3", 0.8071], ["O", "2d", "1/3", "2/3", 0.0208], ["O", "6i", 0.1819, 0.8181, 0.7188]], "relaxed_in": "r²SCAN", "starting_structure": "a calculated one from the Alexandria database"}, "ground_state": {"method": "r²SCAN", "program": "dft", "energy_above_hull_meV_per_atom": 79, "band_gap_eV": 1.2, "band_gap_with_spin_orbit_eV": 0.95, "magnetic_order": "antiferromagnetic"}, "notes_on_the_results": {"notes": ["HSE06 with spin–orbit coupling isn't set up here for magnets. The change that the coupling makes in r²SCAN would leave a gap of 2.10 eV, but what it does to this partly filled shell there needn't hold in HSE06."]}, "run_times": {"this_property": ["HSE06 single point with band energies (28 atoms, 16 k-points, bands at 6 k-points, spin-polarised): 72 s on 16 vCPUs (AMD EPYC)."]}}